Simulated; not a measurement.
{"material": "Au2ScAl", "structure_type": "Heusler", "space_group": "Fm-3m (225)", "method": "Plane-wave PAW DFT, on a perfect, fully ordered crystal. r²SCAN, PBEsol and RPBE each relaxed it at 0 K within its space group, and searched its primitive cell for a lower electronic or magnetic state. Each keeps its own lattice. The main method is r²SCAN, whose lattice and moments any further method takes, with no such search. Spin–orbit coupling is left out unless it's named. The linearised Boltzmann equation was solved with harmonic phonons and their couplings from density-functional perturbation theory. It leaves out thermal expansion, anharmonicity, defects, and scattering by other electrons or by spins. A mean resistivity is that of the mean conductivity. A mean free path is the Fermi surface's ρλ over the resistivity, unless it's weighted by the current.", "lab_check": "This method missed its lab check. At room temperature the main method differed from the measured phonon-limited resistivities of 10 compounds by a factor of 1.6 on average (7 too low). Studies of one compound can differ by 70%. It differed from 16 less certain values, most of which include defects' resistance, by a factor of 1.9 on average (15 too low).", "conventional_cell_by_method": {"r²SCAN": {"a_A": 6.5493}, "PBEsol": {"a_A": 6.5089}, "RPBE": {"a_A": 6.6541}}, "primitive_cell_in_r²SCAN": {"vectors_A": [[0.0, 3.2747, 3.2747], [3.2747, 0.0, 3.2747], [3.2747, 3.2747, 0.0]], "fractional_sites": [["Sc", 0.5, 0.5, 0.5], ["Al", 0.0, 0.0, 0.0], ["Au", 0.75, 0.75, 0.75], ["Au", 0.25, 0.25, 0.25]]}, "doubts": ["Some of these results are doubtful; see the notes after them."], "by_method": {"r²SCAN": {"resistivity_uohm_cm": {"295 K": 42.4, "373 K": 52.6, "673 K": 88.4}, "at_295_K": {"mean_free_path_nm": 2.44, "current_weighted_mean_free_path_nm": 2.8}, "on_the_0_K_Fermi_surface": {"electron_phonon_coupling": 1.51, "transport_coupling": 1.55, "log_mean_phonon_meV": 4.13, "squared_plasma_energy_eV2": 39.2}}, "PBEsol": {"resistivity_uohm_cm": {"295 K": 39.1, "373 K": 48.7, "673 K": 82.0}, "at_295_K": {"mean_free_path_nm": 2.59, "current_weighted_mean_free_path_nm": 2.98}, "on_the_0_K_Fermi_surface": {"electron_phonon_coupling": 1.34, "transport_coupling": 1.4, "log_mean_phonon_meV": 4.44, "squared_plasma_energy_eV2": 37.8}}, "RPBE": {"resistivity_uohm_cm": {"295 K": 33.4, "373 K": 41.8, "673 K": 71.4}, "at_295_K": {"mean_free_path_nm": 3.16, "current_weighted_mean_free_path_nm": 3.51}, "on_the_0_K_Fermi_surface": {"electron_phonon_coupling": 1.05, "transport_coupling": 1.08, "log_mean_phonon_meV": 5.13, "squared_plasma_energy_eV2": 35.7}}}, "no_result_at_295_K": {"r²SCAN with spin–orbit coupling": "Its harmonic phonons have imaginary modes, of up to 1.2i meV, beside which the resistivity has no converged value. With any such modes left out, the bulk's mean came to 77.1 µΩ cm at 295 K, which may be far off."}, "no_result_at_373_K": {"r²SCAN with spin–orbit coupling": "Its harmonic phonons have imaginary modes, of up to 1.1i meV, beside which the resistivity has no converged value. With any such modes left out, the bulk's mean came to 98.3 µΩ cm at 373 K, which may be far off."}, "no_result_at_673_K": {"r²SCAN with spin–orbit coupling": "Its harmonic phonons have imaginary modes, of up to 0.54i meV, beside which the resistivity has no converged value. With any such modes left out, the bulk's mean came to 188 µΩ cm at 673 K, which may be far off."}, "mean_resistivity_at_295_K": {"range_across_methods_as_percent_of_their_mean": 24.0, "over_copper's_in_the_same_functional": {"r²SCAN": 25.6, "PBEsol": 24.1, "RPBE": 17.9}}, "convergence_in_r²SCAN_at_295_K": {"meshes": {"electrons": [16, 16, 16], "phonons": [4, 4, 4], "scattering": [16, 16, 16]}, "compared_with": "only a scattering mesh of half the divisions", "largest_change_of_the_resistivity_along_an_axis_percent": 0.0}, "notes_on_the_results": {"doubts": ["In r²SCAN, PBEsol, RPBE and r²SCAN with spin–orbit coupling the program warned that its phonons hadn't converged with their meshes.", "Its lattice has imaginary harmonic phonons at 295 K in r²SCAN with spin–orbit coupling, of up to 1.2i meV. Whether the real crystal keeps this structure wasn't calculated.", "By 673 K its mean free path is as short as 1.2 nm, or a few atomic spacings, where the Boltzmann equation is unreliable."]}, "run_times": ["r²SCAN relaxation of the crystal, with a search for lower electronic states, in the DFT code (4 atoms): 38 s on 32 vCPUs (AMD EPYC).", "PBEsol relaxation of the crystal, with a search for lower electronic states, in the DFT code (4 atoms): 39 s on 32 vCPUs (AMD EPYC).", "RPBE relaxation of the crystal, with a search for lower electronic states, in the DFT code (4 atoms): 29 s on 32 vCPUs (AMD EPYC).", "r²SCAN phonons and phonon-limited resistivity, in the DFT code, 2 runs (4 atoms): 430 to 521 s each on 32 vCPUs (Intel Xeon).", "PBEsol phonons and phonon-limited resistivity, in the DFT code, 2 runs (4 atoms): 405 to 759 s each on 32 vCPUs (AMD EPYC, Intel Xeon).", "RPBE phonons and phonon-limited resistivity, in the DFT code, 2 runs (4 atoms): 231 to 272 s each on 32 vCPUs (AMD EPYC).", "r²SCAN with spin–orbit coupling phonons and phonon-limited resistivity, in the DFT code, 2 runs (4 atoms): 1,536 s each on 32 vCPUs (AMD EPYC)."]}